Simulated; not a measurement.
{"formula": "RbTbS2", "space_group": "R-3m", "property": "relaxed structure and formation energy", "method": {"name": "r²SCAN+rVV10", "program": "our DFT code", "known_error": "On compounds with a large volume per atom in our tests, it missed measured formation enthalpies by 0.06 eV per atom and volumes by 1.7% on average. Its competing phases and elements may have used one too. Put on one zero, their energies agreed within 0.13 meV per atom in nine of ten, but about one magnetic run in fifty ended in another state."}, "notes": ["A learned potential took the relaxation's first steps, and DFT finished it. No distortion of lower symmetry was looked for, except any that an order of spins or orbitals brings, so the crystal may be unstable against one.", "The hull is built from a list of measured and predicted phases of these elements, in the same method. Most of those were relaxed by a learned potential and then loosely by DFT, which in a few left the potential's cell as it was.", "Tb is calculated as trivalent, with its 4f electrons held in the core, so their moment and levels are left out. Its PAW file is pslibrary's, regenerated with an added f projector that was set by agreement with VASP.", "The gap in r²SCAN+rVV10 is usually too narrow, but the 4f levels that are left out, above all Pr's and Tb's, can really lie inside a wide gap, and make the real one narrower still."], "caution": "Some of these results are doubtful; see the notes after them.", "structure": {"cell": {"a": 4.058, "c": 22.838}, "sites": [["Rb", "3a", 0, 0, 0], ["Tb", "3b", 0, 0, 0.5], ["S", "6c", 0, 0, 0.2315]], "relaxed_in": "r²SCAN+rVV10", "before_relaxation": {"source": "a measured one from the Crystallography Open Database", "space_group": "R-3m", "cell": {"a": 4.08, "c": 22.874}, "sites": [["Rb", "3a", 0, 0, 0], ["Tb", "3b", 0, 0, 0.5], ["S", "6c", 0, 0, 0.2315]]}}, "values": {"formation_energy_eV_per_atom": -2.175, "energy_above_hull_meV_per_atom": 0, "band_gap_eV": 2.58, "gap_is_direct": false, "least_direct_gap_eV": 3.21, "density_g_per_cm3": 4.72, "volume_Å3_per_atom": 27.14, "magnetic_order_without_4f_moments": "none", "dimensions_of_bonding": 3, "is_polar": false, "nearest_neighbours_Å": {"Tb–S": 2.77, "Rb–S": 3.3}, "neighbours": {"Rb": "6 S at 3.30 Å [RbS₆ octahedron, angles 76 to 104°]", "Tb": "6 S at 2.77 Å [TbS₆ octahedron, angles 86 to 94°]", "S": "3 Tb at 2.77 Å and 3 Rb at 3.30 Å"}, "lowest_mixture_of_other_formulas": [{"formula": "Tb2S3", "space_group": "Pnma", "share_of_atoms": 0.625, "formation_energy_eV_per_atom": -2.441, "structure_is_from": "the Materials Project"}, {"formula": "Rb2S", "space_group": "Fm-3m", "share_of_atoms": 0.375, "formation_energy_eV_per_atom": -1.227, "structure_is_from": "the Materials Project"}], "energy_above_that_mixture_meV_per_atom": -189}, "measured": ["Measured at 293 K: a = 4.080 Å and c = 22.874 Å (European Journal of Solid State and Inorganic Chemistry 33, 213, 1996; COD 4030797). The relaxed volume is 1.2% smaller. In the measured cell, the relaxed fractional coordinates put every atom within 0.01 Å of its measured place.", "Measured: volume 27.48 Å³/atom (293 K, diffraction)."], "notes_on_the_results": {"notes": ["The formation energy is relative to bcc Rb, hcp Tb (with weak ferromagnetic 5d moments in r²SCAN+rVV10; another order or stacking of that metal may lie slightly lower) and orthorhombic S₈.", "Another structure of this formula, one built by analogy with a form of CsTbS₂, in space group P6_3/mmc, lies 1 meV per atom above the crystal, which counts as a tie, and has nearly the same volume.", "The relaxed crystal is itself among the listed phases, one from the Materials Project, and the Materials Project or the COD lists a sample in its space group.", "Formation energies here have false steps from one lanthanide to the next. The energy above the hull mostly cancels these steps. These calculations overstate the lanthanides' contraction. In our r²SCAN tests against measured cells, insulators' volumes were typically 2% too large with Pr or Nd and 1 to 2% too small with Dy to Tm, against 0.5% too large with Y, La or Lu.", "No moments survive from a start with parallel spins.", "The band gap is indirect, from Γ to the zone-boundary point k = (0, 0.5, 1). The least direct gap lies at the zone-boundary point k = (0, 0.5, 1). Here k is in the reciprocal axes of the conventional cell."]}, "run_times": {"relaxation_and_ground_state": ["Our DFT code, r²SCAN+rVV10 single point, 2 runs (4 atoms): 7 s (100 k-points, spin-polarised) and 7 s (392 k-points) on 4 vCPUs (AMD EPYC).", "Our DFT code, r²SCAN+rVV10 relaxation (4 atoms, 100 k-points, 4 steps): 7 s on 4 vCPUs (AMD EPYC).", "Our DFT code, r²SCAN+rVV10 single point with band energies, 2 runs (4 atoms, 100 k-points): 6 s (bands at 68 k-points) and 7 s (bands at 8 k-points) on 4 vCPUs (AMD EPYC).", "Together these used 2.3 vCPU-minutes."]}}